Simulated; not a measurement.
{"film": "amorphous In–La oxide (In:La = 5:1)", "defect": "an oxygen vacancy", "series": "Oxygen vacancies in amorphous In–La oxide (In:La = 5:1), from site to site", "method": "Plane-wave PAW DFT in our DFT code, at the one k-point (¼, ¼, ¼) and at the film's own fixed lattice. r²SCAN found the structures, with the middle of a smooth cutoff at 330 eV in the searches and then at 540 eV. HSE06, DD-PBE0 and HISS are single points at those structures, at 510 eV. DD-PBE0 has 1/ε∞ = 0.245 of exact exchange, by the film's calculated ε∞, and HISS is a double range-separated hybrid. An even number of electrons was relaxed without spin, and then tested for a lower magnetic state in r²SCAN, but in the hybrids only at saddles with a narrow gap. \"HSE06, relaxed\" is no single point, but has each structure converged again in HSE06. At each charge DFT relaxed starting structures about the site, and for a full shell that stayed there a learned potential proposed more. The lowest form at the site was taken, which needn't be the lowest in the cell. Where hops were searched, it then settled, step by step, into any lower minimum that it reaches with its electrons kept, either over less than 0.2 eV or, if that minimum is no hop away, by a way no higher than its lowest hop. Values are for the settled form unless they say otherwise. A vacancy lies at that O site of the perfect film which is left over when all O are matched to those by the least movement, so it can move while trapped electrons stay on some of the same metals. An ionised one often settles at another site, and its main level then includes that move. Annealing, which wasn't done, would let an ionised one find lower sites and the glass close up further about it, and so raise its levels. Where no other start held two electrons, some moved metals or an O by 1 to 3 Å to make room for them, and how fast such a form arises is unknown. A formation energy has the Fermi level at the conduction edge, counts O from ½O₂ and H from ½H₂ at rest, and has Kumagai and Oba's correction for a charge's images. A level (q/q′) is the Fermi level at which those charges tie. Levels are counted from the same method's conduction edge in the perfect cell, with its atoms at rest, so a negative one is in the gap and a positive one in the band. That edge is at Γ, from a 2×2×2 mesh. Electrons that spread over more than a quarter of the atoms are the band's, and give no value. Atoms' shares and charges, lengths and harmonic wavenumbers are r²SCAN's. A free energy adds the ideal gas and three modes for each atom that comes or goes, and no other change in the film's vibrations or edges. To see whether the glass itself had relaxed, each full shell's form was undone, with any missing O put back in the best of up to 25 holes. A form one hop away wasn't, and may include such a gain. It's the end of one of the lowest few hops, and others may end lower. A metal counts as bonded to O and to H within 2.65 and 2.45 Å for In and 3.2 and 2.9 Å for La. A bond to O is broken or made if it passes that by 0.15 Å on both sides. Coordinates are in Å from the O, the vacant site, the H or the middle of two H.", "film's_making": "The film is modelled by 6 cubic and periodic cells of 150 atoms, with no surface and no hydrogen of their own. They're fully oxidised (In at +3, La at +3), so no cation dopes them, and they have no carriers. A learned potential cooled each from a melt, at 30 K/ps from 1,900 to 700 K, at no pressure. Its cations began mixed at random, and cells so small can't show whether they would separate. r²SCAN relaxed the cells to zero pressure, though a cube keeps a shear stress, mostly of 1 to 2 GPa, and aged them: it put a vacancy (neutral, and +2) or a proton at each O, or a hydride beside each metal atom, relaxed, undid that and relaxed again, and kept forms that were over 0.04 eV lower with no O–O or metal–metal bond. A wider search can still find lower ones. A sputtered or ALD film isn't made so, and its structure may differ.", "known_errors": "A random sample of defects was repeated, across some tens of amorphous oxides of In or Sn with various other cations. At the same structures, 34 r²SCAN levels differed in VASP by 0.03 eV, and 70 formation energies by 0.05 (root mean squares; 2 and 4% of the gap). From each method's conduction edge, 136 levels lay on average 0.53 eV higher in r²SCAN than in the RPA with G₀W₀'s edge, and 0.38 higher in HSE06 (20 and 14% of G₀W₀'s gap). DD-PBE0's and HISS's differed from the RPA's by 2 and 4% of it (root mean squares), though their gaps are 19 and 23% wider. None of those was a one-electron level, or that of a hydroxyl's own search. The following tests are of the same methods in amorphous In–Ga–Zn oxides, and not in this film. At 34 sites r²SCAN's search was repeated with twice the effort and another seed. Of their 60 forms, 49 kept their energy within 0.05 eV. Seven came out lower, by up to 0.4 eV (about 30% of r²SCAN's gap), and four higher, by up to 0.75. Forms in five compositions were relaxed again in cells eight times as large, in r²SCAN at the lower cutoff and with no new search. Some bare vacancies then gave their electrons to the band, and fell by 0.4 to 1.5 eV (30% of r²SCAN's gap or more), so the small cell can hold forms that a film wouldn't. They were all three neutral ones whose filled level lay within 0.3 eV of the conduction edge, three of 13 from there to 0.7, and seven of nine at +1 within 0.6, but none of 13 deeper forms. With electrons kept at the defect, 39 levels moved by 0.05 eV (root mean square; 4% of that gap), and 81 formation energies by 0.06, but 20 others, in which more than five atoms move over 0.5 Å, by 0.18 (15%). Where the ionised vacancy barely stays at its site, how far it settles depends on the search. ", "lab_check": "Nothing that this method gives for defects in this film has been checked against measurements. Against six measured amorphous oxides with Sn or Mg, HSE06's gaps were on average 31% too narrow, and HISS's and DD-PBE0's 12 and 15% off (root mean squares). What follows is of the same method in oxides of In, Ga and Zn alone. We found no measured thermodynamic level or formation energy of this defect in an amorphous film, so those and their trends with composition are unchecked. In crystalline ZnO, each method makes the vacancy deep, with no stable +1 charge, as is observed. Its filled level's depth there was 32% (1.0 eV) less than its absorption peak's energy in HSE06, which misses our bar of 0.8 eV, and 9 to 11% less in DD-PBE0 and HISS. With no bar set, 53 neutral vacancies' filled levels in amorphous InGaZnO₄ were compared with the mean optical depths of states in two sorts of transistor, which were put down to vacancies only by comparison with DFT. On average HSE06's were 17 and 31% too shallow, DD-PBE0's 36 and 13% too deep, and HISS's within 15%. HSE06's gap of amorphous InGaZnO₄ is 21% under measured ones, and DD-PBE0's and HISS's are 8 to 9% over.", "cell": {"atoms": "In50 La10 O90", "side_Å": 12.75, "film's_density_g/cm³": 6.82}, "site": "cell 3, site 83 (In2La2), an O that was chosen at random, apart from its cell's others", "that_O_in_the_perfect_film": {"its_metals_(and_how_many_O_each_has)": "In at 2.14 Å (6 O), In at 2.24 Å (6 O), La at 2.28 Å (8 O), La at 2.29 Å (7 O)", "Bader_charge_e": -1.32, "electron's_potential_energy_over_the_mean_at_O_eV": 0.22, "atoms_within_3.5_Å_xyz": "O 0.00 0.00 0.00; In 1.55 1.47 0.06; In 0.07 -0.56 -2.17; La 0.86 -1.91 0.91; La -2.16 0.49 0.56; O -0.18 2.50 1.01; O 1.48 1.15 -2.05; O -1.63 -1.94 1.17; O -1.84 0.47 -2.08; O 1.38 -2.06 -1.44; O 2.90 -0.28 0.27; In 0.36 1.39 2.94; O -1.70 -2.13 -1.84; O -1.66 0.78 2.90; O 0.61 -0.75 3.30; O 2.20 1.68 2.11"}, "cell's_gap_eV": {"r²SCAN": 1.56, "HSE06": 2.43, "DD-PBE0": 3.08, "HISS": 3.25, "HSE06, relaxed": 2.51}, "calculated_static_permittivity_in_the_correction": 17.0, "charges": [{"charge": "+2", "starting_structures": "27, of which 1 went to another place or bonding", "film's_change": {"furthest_move": "O by 0.51 Å", "move_over_0.5_Å": "1 O", "bonds_broken": "1 La–O"}, "atoms_within_3.5_Å_xyz": "O -0.33 2.05 0.85; In 1.63 1.55 0.10; La 0.90 -1.96 1.00; In -0.01 -0.69 -2.33; La -2.39 0.57 0.67; O -1.53 -1.77 1.01; O 1.32 1.04 -1.92; O -1.77 0.43 -1.82; O 1.27 -1.97 -1.31; O 2.72 -0.31 0.40; In 0.35 1.39 2.96; O -1.75 -2.14 -1.91; O 0.64 -0.73 3.25; O -1.68 0.74 2.96", "formation_energy_eV": {"r²SCAN": 3.21, "HSE06": 3.26, "DD-PBE0": 3.87, "HISS": 4.3, "HSE06, relaxed": 3.33}, "of_which_the_images'_correction_in_r²SCAN_eV": 0.34, "a_lower_form_one_hop_away": {"hop": "the vacancy moves", "barrier_in_r²SCAN_eV": 0.81, "formation_energy_eV": {"r²SCAN": 2.85, "HSE06": 2.9, "DD-PBE0": 3.5, "HISS": 3.85, "HSE06, relaxed": 2.95}}}, {"charge": "+1", "starting_structures": "4, of which 4 gave electrons to the conduction band", "no_form": "r²SCAN found none here, and the hybrids weren't tried."}, {"charge": "0", "starting_structures": "67, of which 49 gave electrons to the conduction band and 8 went to another place or bonding", "trapped_electrons": {"of_the_highest_filled_level": "In with 3 O has 18% (and gains 0.59 e), In with 4 O has 15% (and gains 0.51 e)", "closest_of_those_metals": "In–In at 2.77 Å, against 3.72 in the perfect film"}, "film's_change": {"furthest_move": "In by 1.26 Å", "move_over_0.5_Å": "1 In and 4 O", "bonds_broken": "4 In–O and 1 La–O", "bonds_made": "2 In–O"}, "atoms_within_3.5_Å_xyz": "O -0.33 2.05 0.81; In 1.64 1.57 0.08; La 0.88 -1.97 0.98; La -2.37 0.40 0.46; O 0.69 -2.23 -1.18; O 2.62 -0.34 0.36; O -1.85 0.47 -1.87; O -1.61 -1.87 1.15; O 1.43 1.23 -1.97; In 1.23 -0.83 -2.63; In 0.32 1.40 2.90; O 0.63 -0.70 3.26; O -1.72 0.76 2.88; O -2.12 -2.19 -1.70", "trapped_electrons'_Kohn–Sham_level_eV": {"r²SCAN": -0.26, "HSE06": -0.67, "DD-PBE0": -1.28, "HISS": -1.04, "HSE06, relaxed": -0.85}, "formation_energy_eV": {"r²SCAN": 5.6, "HSE06": 5.4, "DD-PBE0": 5.42, "HISS": 6.02, "HSE06, relaxed": 5.36}}], "level_(+2/0)_from_the_conduction_edge_eV": {"r²SCAN": 1.2, "HSE06": 1.07, "DD-PBE0": 0.78, "HISS": 0.86, "HSE06, relaxed": 1.02}, "that_level_with_the_lower_forms_one_hop_away_eV": {"r²SCAN": 1.38, "HSE06": 1.25, "DD-PBE0": 0.96, "HISS": 1.08, "HSE06, relaxed": 1.21}, "stable_charge_at_the_conduction_edge,_before_any_hop": {"r²SCAN": "+2", "HSE06": "+2", "DD-PBE0": "+2", "HISS": "+2", "HSE06, relaxed": "+2"}, "those_methods_agree_on_it": true, "notes": ["At charge 0, in r²SCAN, the highest filled level lies over the conduction edge or within 0.3 eV of it, so in a larger cell the band may take its electrons.", "At charge 0, r²SCAN's search found a way under 0.2 eV high on which it gives electrons to the conduction band.", "At charge 0, the first starts gave no form, so further ones moved metals or an O by 1 to 3 Å, and how fast this one arises is unknown.", "At charge 0, a start in which the vacancy went to another site lay 2.1 eV lower in the search."], "note_on_the_runs": "A run of rough relaxations has up to four, with the time of all and the steps of the longest.", "run_times": ["rough r²SCAN relaxations of a search, in our DFT code, 38 runs (149 to 150 atoms): 90 to 1,517 s each on 4 vCPUs (AMD EPYC, AMD EPYC 9755, Intel Xeon).", "relaxations with a learned potential, and not DFT, 2 runs (149 atoms): 6 to 11 s each on one shared H100.", "r²SCAN relaxation and single point, in our DFT code, 3 runs (149 to 150 atoms): 201 to 336 s each on 8 vCPUs (AMD EPYC 9755, Intel Xeon).", "single points in HSE06, DD-PBE0, HISS, with the search for lower states, in our DFT code, 3 runs (149 to 150 atoms): 38 to 40 s each on one H100.", "HSE06 relaxation and single point, in our DFT code, 3 runs (149 to 150 atoms): 23 to 25 s each on one H100.", "the molecule O₂ in each method, in our DFT code (2 atoms): 634 s on 8 vCPUs (Intel Xeon).", "r²SCAN force constants by finite differences, in our DFT code (150 atoms): 187 s on 8 vCPUs (AMD EPYC 9755).", "single points in r²SCAN, HSE06, DD-PBE0, HISS, with the search for lower states, in our DFT code (150 atoms): 114 s on one H100.", "single points in HSE06, with the search for lower states, in our DFT code (150 atoms): 35 s on one H100."]}